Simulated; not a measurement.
{"formula": "YRhP", "space_group": "P-6m2", "property": "relaxed structure and formation energy", "method": {"name": "r²SCAN", "program": "dft", "known_error": "On compounds other than oxides and halides in our tests, it missed measured formation enthalpies by 0.06 eV per atom and volumes by 1.6% on average. Its competing phases and elements may have used any of our builds. Put on one zero, their energies agreed within 0.13 meV per atom in nine of ten, but about one magnetic run in fifty ended in another state."}, "notes": ["A learned potential took the relaxation's first steps, and DFT finished it. No distortion of lower symmetry was looked for, except any that an order of spins or orbitals brings, so the crystal may be unstable against one.", "The hull is built from a list of measured and predicted phases of these elements, in the same method. Most of those were relaxed by a learned potential and then loosely by DFT, which in a few left the potential's cell as it was.", "In our tests the cohesive energies of 22 transition metals missed by 0.4 eV per atom on average, and a compound carries its elements' errors in proportion.", "The states at the Fermi level are averaged over about 0.1 eV.", "The formation energy is relative to hcp Y (ferromagnetic in r²SCAN, unlike the real metal; the moments lower that metal by about 40 meV per Y atom), fcc Rh and black P (measured enthalpies usually start from red P or else from white P, which lies higher)."], "structure": {"cell": {"a": 4.031, "c": 3.953}, "sites": [["Y", "1a", 0, 0, 0], ["Rh", "1d", "1/3", "2/3", 0.5], ["P", "1f", "2/3", "1/3", 0.5]], "relaxed_in": "r²SCAN", "before_relaxation": {"source": "a calculated one from the Alexandria database", "space_group": "P-6m2", "cell": {"a": 4.044, "c": 3.983}, "sites": [["Y", "1a", 0, 0, 0], ["Rh", "1d", "1/3", "2/3", 0.5], ["P", "1f", "2/3", "1/3", 0.5]]}}, "values": {"formation_energy_eV_per_atom": -1.364, "energy_above_hull_meV_per_atom": 44, "cohesive_energy_eV_per_atom": 5.68, "band_gap_eV": 0.0, "states_at_fermi_level_per_eV_per_atom": 0.53, "unenhanced_sommerfeld_coefficient_mJ_per_K2_per_mol_of_atoms": 1.25, "density_g_per_cm3": 6.65, "volume_Å3_per_atom": 18.54, "magnetic_order": "none", "dimensions_of_bonding": 3, "is_polar": false, "nearest_neighbours_Å": {"Rh–P": 2.33, "Y–Rh": 3.05}, "neighbours": {"Y": "6 Rh at 3.05 Å and 6 P at 3.05 Å [YP₆ trigonal prism]", "Rh": "3 P at 2.33 Å and 6 Y at 3.05 Å [RhP₃ trigonal plane]", "P": "3 Rh at 2.33 Å and 6 Y at 3.05 Å"}, "shortest_distances_of_other_pairs_Å": {"Y–Y": 3.95, "Rh–Rh": 3.95}, "lowest_mixture_of_other_formulas": [{"formula": "YRh2P", "space_group": "Cmcm", "share_of_atoms": 0.667, "formation_energy_eV_per_atom": -1.176, "structure_is_by_analogy": true}, {"formula": "YP", "space_group": "Fm-3m", "share_of_atoms": 0.333, "formation_energy_eV_per_atom": -1.872, "structure_is_from": "the Materials Project"}], "energy_above_that_mixture_meV_per_atom": 44}, "notes_on_the_results": {"notes": ["Through its 6 P, Y shares faces with 2 Y, edges with 6 Y and 6 Rh, and corners with 12 Y (Y–P–Y 135°) and 6 Rh. Through its 3 P, Rh shares edges with 6 Y, and corners with 6 Y and 6 Rh (Rh–P–Rh 120°).", "Another structure of this formula, one built by analogy with a form of LaRhP, in space group I4_1md, lies 35 meV per atom below the crystal. That structure has a formation energy of −1.399 eV per atom and 18.5 Å³ per atom, and is listed with 6 atoms in its primitive cell. On its own mesh of k-points, that structure's gap is zero in r²SCAN.", "No lower state came from starting with parallel or opposed spins."]}, "run_times": {"relaxation_and_ground_state": ["The learned potential PET-MAD, first guess at the structure, which DFT may not use (3 atoms): 11 s on 4 vCPUs (Intel Xeon).", "r²SCAN single point, 11 runs: from 3 s (3 atoms, 9×9×9 k-mesh, light settings) to 23 s (6 atoms, 500 k-points, spin-polarised, light settings) on 4 vCPUs, summing to 1.7 min.", "r²SCAN relaxation (3 atoms, 810 k-points, 5 steps): 15 s on 4 vCPUs (Intel Xeon).", "r²SCAN relaxation (3 atoms, 17×17×17 k-mesh, 5 steps): 7 s on 16 vCPUs (Intel Xeon).", "r²SCAN single point with band energies (3 atoms, 10×10×10 k-mesh, bands at 288 k-points): 10 s on 4 vCPUs (Intel Xeon).", "Together these used 11 vCPU-minutes."]}}